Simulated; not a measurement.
{"material": "amorphous Er₀.₅Ga₀.₅O₀.₉₁N₀.₃₉ on 4H-SiC", "family": "amorphous insulators on GaN and silicon carbide", "design": {"channel": "4H-SiC", "host": "Er", "guest": "Ga", "share": 0.5, "nitrogen": 0.3}, "what": "one cell of amorphous Er₀.₅Ga₀.₅O₀.₉₁N₀.₃₉", "formula": "Er25Ga25N20O45", "method": "Quenched from the melt with the learned potential PET-MAD, which also gave the vibrations, and relaxed with its cell in r²SCAN (our DFT code). The gap with vibrations is from one snapshot, so its difference from the gap at rest is noisy. A gap is at Γ. It passes over one filled level for every 20 anions, and up to as many empty ones that are spread over fewer than ten atoms. The optical permittivity is from r²SCAN in VASP.", "check_against_measurements": {"summary": "Barriers for holes were compared with 18 photoemission values from three groups, mostly of simple oxides on GaN. A change of insulator within one group's values was 0.63 eV off, against 1.03 eV for predicting no change, but among the metal oxides alone it was hardly better than predicting no change. Barriers for electrons failed the same check (1.6 eV off, no better than no change), and oxynitrides, the interface's own dipole and the other properties are unchecked.", "properties": {"barrier for holes": {"bar": "missed, with an error in a change of 0.63 eV, where 0.5 was allowed and predicting no change gives 1.03", "least_change_taken_as_resolved": "0.65 eV"}}, "failed": {"barrier for electrons": "an error in a change of 1.63 eV, against a bar of 0.50 and 1.60 for predicting no change"}}, "known_limit": "Against 12 measured cases on GaN and SiC, ten of this method's conduction edges were within about 0.8 eV, as often high as low. MgO's was about 3 eV too low, and that of an oxide of Al and Ti 1.5 eV too high. So a change in the barrier for electrons between insulators was no better than predicting none. Where our DFT code holds a lanthanide's 4f shell in the core, it uses pslibrary's PAW files with an added f projector. That projector was set by agreement with VASP, so a repeat in VASP isn't wholly independent.", "caveats": ["The learned potential treated Er as Y. DFT has Er with its 4f shell in the core, so the edges leave out any 4f levels.", "By our own rule, a cell is partly crystallised if its cations' strongest Bragg peak is over half a perfect crystal's. Glassy ones have 0.15 to 0.4 of it, and some lie between.", "The hybrid's gaps of these glasses can miss those of real films by about 2 eV either way. Silica's is 9.9 eV against a measured 8.9 (Afanas'ev and Stesmans, 2000), and MgO's barriers on GaN are 2.3 eV for holes and 0.1 for electrons, against a measured 1.2 and 2.8 (Supardan and colleagues, 2019)."], "quench_ps": 14.4, "partly_crystallised": false, "density_g_cm3": 7.308, "optical_permittivity_zz": 4.24, "gap_ev": {"r2scan": 2.642, "hse06": 3.512, "dielectric_dependent_pbe0": 4.12, "dielectric_dependent_pbe0_with_vibrations": 3.823}, "cations": {"Er": {"anions_around": 6.32, "median_bond_angstrom": 2.294}, "Ga": {"anions_around": 4.0, "median_bond_angstrom": 1.904}}, "largest_force_left_ev_angstrom": 0.043, "structure_from_learned_potential": {"lattice_angstrom": [[11.735, 0.0, 0.0], [0.0, 11.735, 0.0], [0.0, 0.0, 11.735]], "sites_fractional": [["N", 0.9459, 0.9995, 0.8386], ["Ga", 0.8541, 0.1598, 0.1497], ["Ga", 0.0827, 0.2489, 0.0025], ["O", 0.2403, 0.0072, 0.5887], ["Ga", 0.645, 0.5382, 0.0844], ["N", 0.599, 0.9003, 0.0449], ["Ga", 0.2936, 0.2074, 0.3196], ["Er", 0.188, 0.7319, 0.042], ["O", 0.8708, 0.5805, 0.4907], ["N", 0.1802, 0.0957, 0.3437], ["N", 0.8693, 0.8159, 0.6288], ["O", 0.7787, 0.3832, 0.399], ["O", 0.0035, 0.2504, 0.372], ["O", 0.5978, 0.3936, 0.8624], ["N", 0.8016, 0.7539, 0.8859], ["Ga", 0.4351, 0.1621, 0.133], ["Ga", 0.5706, 0.0804, 0.3192], ["O", 0.361, 0.0254, 0.1552], ["O", 0.0159, 0.1614, 0.1248], ["Ga", 0.2626, 0.4616, 0.4421], ["Er", 0.967, 0.4688, 0.0924], ["Er", 0.2317, 0.9275, 0.2593], ["Ga", 0.5057, 0.7727, 0.0794], ["Ga", 0.3844, 0.021, 0.5097], ["Er", 0.9873, 0.3734, 0.7477], ["O", 0.1544, 0.1259, 0.937], ["Er", 0.3938, 0.5787, 0.9376], ["Er", 0.3327, 0.8065, 0.7796], ["Er", 0.1218, 0.1881, 0.5108], ["Ga", 0.1542, 0.6004, 0.5969], ["N", 0.4708, 0.7266, 0.2316], ["O", 0.428, 0.1317, 0.392], ["O", 0.9685, 0.0834, 0.5509], ["O", 0.8078, 0.4293, 0.778], ["N", 0.7022, 0.9508, 0.7932], ["Er", 0.0212, 0.993, 0.0272], ["O", 0.6823, 0.1599, 0.9171], ["O", 0.1127, 0.8399, 0.4411], ["O", 0.1755, 0.9125, 0.0746], ["Ga", 0.2873, 0.3931, 0.1056], ["N", 0.3705, 0.8889, 0.4202], ["Er", 0.9699, 0.4305, 0.4093], ["N", 0.2647, 0.7188, 0.6164], ["O", 0.9529, 0.3036, 0.9313], ["Er", 0.5446, 0.0849, 0.7804], ["N", 0.7919, 0.5235, 0.0135], ["N", 0.5677, 0.643, 0.9918], ["O", 0.9301, 0.3415, 0.574], ["Ga", 0.5083, 0.8227, 0.3628], ["Er", 0.6586, 0.7864, 0.6107], ["Er", 0.8275, 0.2021, 0.4755], ["Er", 0.5313, 0.2414, 0.5339], ["N", 0.5914, 0.1478, 0.1747], ["O", 0.5067, 0.7393, 0.6998], ["O", 0.4242, 0.5138, 0.7635], ["Ga", 0.5241, 0.3985, 0.7267], ["O", 0.7343, 0.6221, 0.6663], ["Er", 0.0566, 0.6912, 0.3346], ["Ga", 0.8017, 0.054, 0.8853], ["O", 0.2351, 0.6554, 0.8667], ["O", 0.3085, 0.5516, 0.1115], ["Ga", 0.4992, 0.3175, 0.9669], ["Ga", 0.5271, 0.6016, 0.333], ["N", 0.3589, 0.2865, 0.1979], ["O", 0.5563, 0.4402, 0.5788], ["Er", 0.8067, 0.9087, 0.2263], ["Er", 0.3151, 0.9971, 0.9733], ["O", 0.4466, 0.2617, 0.7185], ["O", 0.3573, 0.3868, 0.9546], ["O", 0.6977, 0.2528, 0.6106], ["O", 0.851, 0.1005, 0.3002], ["O", 0.0024, 0.9537, 0.2267], ["Ga", 0.3253, 0.6417, 0.2518], ["O", 0.1918, 0.9127, 0.8431], ["Er", 0.2757, 0.3615, 0.758], ["O", 0.6424, 0.5268, 0.2467], ["Ga", 0.2492, 0.8406, 0.5191], ["O", 0.2682, 0.3036, 0.4476], ["O", 0.2711, 0.4771, 0.6071], ["Ga", 0.6448, 0.053, 0.0587], ["O", 0.4524, 0.1661, 0.9682], ["O", 0.3705, 0.7841, 0.9864], ["O", 0.8695, 0.7998, 0.3688], ["Ga", 0.0875, 0.5928, 0.8504], ["N", 0.1992, 0.7322, 0.2313], ["Ga", 0.8604, 0.8708, 0.778], ["O", 0.8139, 0.7373, 0.1553], ["N", 0.5969, 0.7004, 0.4457], ["Er", 0.9536, 0.9109, 0.4904], ["N", 0.3811, 0.5517, 0.3799], ["Er", 0.7529, 0.4391, 0.5882], ["O", 0.1393, 0.2377, 0.6992], ["O", 0.8193, 0.3102, 0.1378], ["O", 0.6236, 0.9347, 0.3355], ["O", 0.1319, 0.3703, 0.0873], ["O", 0.1348, 0.4373, 0.8441], ["Er", 0.7824, 0.6378, 0.331], ["Er", 0.7654, 0.3362, 0.9437], ["Ga", 0.6744, 0.8481, 0.9178], ["Er", 0.1147, 0.0501, 0.7559], ["O", 0.6473, 0.1974, 0.3935], ["Er", 0.7019, 0.587, 0.8455], ["N", 0.8132, 0.0327, 0.0584], ["N", 0.0239, 0.5832, 0.6989], ["Ga", 0.8654, 0.6795, 0.0155], ["O", 0.418, 0.9699, 0.8209], ["O", 0.5089, 0.0615, 0.5958], ["Ga", 0.897, 0.6581, 0.6304], ["Ga", 0.0321, 0.1106, 0.2828], ["Er", 0.669, 0.3276, 0.2514], ["O", 0.9416, 0.5471, 0.2591], ["N", 0.1232, 0.5451, 0.4423], ["Er", 0.4294, 0.6064, 0.5876], ["N", 0.022, 0.6332, 0.9968], ["O", 0.594, 0.3789, 0.0776]]}, "structure_after_r2scan": {"lattice_angstrom": [[11.522, -0.079, 0.205], [-0.079, 11.685, -0.013], [0.205, -0.013, 11.69]], "sites_fractional": [["N", 0.9587, 0.9973, 0.8347], ["Ga", 0.8539, 0.1579, 0.1433], ["Ga", 0.0801, 0.2548, 0.9978], ["O", 0.2477, 0.9885, 0.6064], ["Ga", 0.6406, 0.5353, 0.0858], ["N", 0.5684, 0.9122, 0.0201], ["Ga", 0.288, 0.2031, 0.3275], ["Er", 0.1867, 0.7391, 0.0434], ["O", 0.8691, 0.5791, 0.4885], ["N", 0.1703, 0.0922, 0.3572], ["N", 0.8727, 0.8133, 0.6243], ["O", 0.7788, 0.3836, 0.3989], ["O", 0.9993, 0.2572, 0.3624], ["O", 0.5972, 0.3936, 0.8626], ["N", 0.7943, 0.7561, 0.8829], ["Ga", 0.4351, 0.1639, 0.1372], ["Ga", 0.5696, 0.0814, 0.318], ["O", 0.3687, 0.0228, 0.1688], ["O", 0.0184, 0.1596, 0.1206], ["Ga", 0.2608, 0.4598, 0.4441], ["Er", 0.9629, 0.4777, 0.0909], ["Er", 0.229, 0.9285, 0.2666], ["Ga", 0.5093, 0.7681, 0.0784], ["Ga", 0.388, 0.0189, 0.5159], ["Er", 0.9867, 0.3743, 0.7458], ["O", 0.159, 0.1338, 0.9349], ["Er", 0.3884, 0.5777, 0.9374], ["Er", 0.329, 0.8076, 0.7783], ["Er", 0.0982, 0.2038, 0.5147], ["Ga", 0.1521, 0.5972, 0.5987], ["N", 0.4767, 0.7252, 0.2325], ["O", 0.4253, 0.1348, 0.3992], ["O", 0.9517, 0.0861, 0.5352], ["O", 0.8074, 0.4273, 0.7756], ["N", 0.7097, 0.9568, 0.7838], ["Er", 0.0401, 0.9953, 0.0206], ["O", 0.6887, 0.16, 0.9155], ["O", 0.1158, 0.8365, 0.4438], ["O", 0.1879, 0.9173, 0.0837], ["Ga", 0.2818, 0.3918, 0.1091], ["N", 0.3741, 0.8898, 0.4205], ["Er", 0.9677, 0.4332, 0.4016], ["N", 0.266, 0.7144, 0.6196], ["O", 0.9483, 0.2981, 0.9234], ["Er", 0.5514, 0.0861, 0.7767], ["N", 0.7909, 0.5243, 0.0118], ["N", 0.5641, 0.6365, 0.9911], ["O", 0.9398, 0.3387, 0.5683], ["Ga", 0.5137, 0.824, 0.3614], ["Er", 0.6617, 0.7804, 0.611], ["Er", 0.8223, 0.2036, 0.4662], ["Er", 0.5314, 0.2411, 0.5361], ["N", 0.5944, 0.1501, 0.1741], ["O", 0.505, 0.7377, 0.7015], ["O", 0.4203, 0.5115, 0.7639], ["Ga", 0.524, 0.3979, 0.7282], ["O", 0.7298, 0.6182, 0.6668], ["Er", 0.0578, 0.6902, 0.3405], ["Ga", 0.8121, 0.0559, 0.8835], ["O", 0.2343, 0.6574, 0.8687], ["O", 0.31, 0.5499, 0.1135], ["Ga", 0.495, 0.3161, 0.9678], ["Ga", 0.529, 0.6016, 0.3347], ["N", 0.3491, 0.2837, 0.2002], ["O", 0.5584, 0.4383, 0.5785], ["Er", 0.8182, 0.9114, 0.2298], ["Er", 0.3472, 0.9765, 0.9854], ["O", 0.4444, 0.2603, 0.7202], ["O", 0.3522, 0.3847, 0.9545], ["O", 0.6974, 0.2529, 0.6089], ["O", 0.8492, 0.1014, 0.2954], ["O", 0.0068, 0.9536, 0.2239], ["Ga", 0.3258, 0.6419, 0.2527], ["O", 0.1941, 0.91, 0.8655], ["Er", 0.2733, 0.3608, 0.7594], ["O", 0.6455, 0.5239, 0.2482], ["Ga", 0.2522, 0.8354, 0.5218], ["O", 0.2572, 0.3032, 0.4504], ["O", 0.2683, 0.4735, 0.61], ["Ga", 0.6449, 0.0512, 0.0569], ["O", 0.454, 0.1622, 0.9709], ["O", 0.3706, 0.779, 0.9861], ["O", 0.8771, 0.7991, 0.3669], ["Ga", 0.0844, 0.5957, 0.852], ["N", 0.2001, 0.7332, 0.2313], ["Ga", 0.8656, 0.8723, 0.773], ["O", 0.7995, 0.7411, 0.1573], ["N", 0.6017, 0.7021, 0.4448], ["Er", 0.9568, 0.9125, 0.4879], ["N", 0.3803, 0.5541, 0.3834], ["Er", 0.7545, 0.4365, 0.5879], ["O", 0.1374, 0.2378, 0.6989], ["O", 0.8202, 0.3103, 0.1341], ["O", 0.6307, 0.9375, 0.3291], ["O", 0.1233, 0.3762, 0.0877], ["O", 0.1307, 0.4387, 0.846], ["Er", 0.7827, 0.6422, 0.3307], ["Er", 0.7635, 0.3367, 0.9434], ["Ga", 0.6653, 0.8545, 0.9041], ["Er", 0.1381, 0.0508, 0.7657], ["O", 0.6456, 0.2006, 0.3912], ["Er", 0.7025, 0.5845, 0.8473], ["N", 0.8146, 0.0264, 0.0558], ["N", 0.019, 0.5804, 0.7026], ["Ga", 0.8565, 0.6857, 0.0152], ["O", 0.42, 0.9706, 0.8124], ["O", 0.5158, 0.0637, 0.5956], ["Ga", 0.8969, 0.6554, 0.6287], ["Ga", 0.0306, 0.1135, 0.2812], ["Er", 0.6707, 0.3282, 0.2498], ["O", 0.942, 0.5531, 0.2565], ["N", 0.1216, 0.5459, 0.4436], ["Er", 0.4281, 0.6035, 0.592], ["N", 0.0175, 0.643, 0.9983], ["O", 0.5918, 0.3751, 0.079]]}, "run_times": ["r²SCAN and HSE06 on the channel's crystal in our DFT code (8 atoms): 8 s on 16 vCPUs (Intel Xeon).", "melt, quench and vibrations of the glass with PET-MAD, 6 runs (115 atoms): 1,894 to 1,980 s each on 4 vCPUs (AMD EPYC).", "r²SCAN relaxation of the glass in our DFT code, 6 runs (115 atoms): 188 to 830 s each on 16 vCPUs (AMD EPYC, Intel Xeon).", "levels of the glass in our DFT code, once with HSE06 and twice with dielectric-dependent PBE0, 6 runs (115 atoms): 333 to 628 s each on 16 vCPUs (AMD EPYC, Intel Xeon).", "melt and quench of the insulator on the channel with PET-MAD, 10 runs (289 atoms): 849 to 2,243 s each on 16 vCPUs (AMD EPYC, Intel Xeon).", "r²SCAN relaxation of the stack in our DFT code, 10 runs (385 atoms): 232 to 567 s each on 16 vCPUs (AMD EPYC, Intel Xeon)."]}